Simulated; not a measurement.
{"formula": "In2Te2S", "space_group": "Imm2", "property": "lattice thermal conductivity", "of": {"temperature_K": 600}, "method": {"name": "the phonons' Boltzmann equation with three-phonon, four-phonon and isotope scattering, and wave-like tunnelling between branches, on forces from r²SCAN+rVV10", "program": "The DFT code, phono3py 4.13 and FourPhonon 1.3, with our own scripts for the force constants", "known_error": "In our test of r²SCAN near 300 K on 7 crystals with such strongly damped phonons, it was typically a factor of 1.4 from the measured value, and mostly too low."}, "notes": ["The crystal is taken as perfectly ordered, and any mixing of its elements on one kind of site, as in a solid solution, would usually lower the conductivity, and greatly if their masses differ widely.", "The conductivity is a mean over directions, for the perfect lattice as it is at 0 K, whether or not that survives to this temperature.", "The force constants were fitted to the forces in 218 randomly displaced supercells, with Born charges found by perturbation theory with r²SCAN.", "The strongest bonds set the cubic forces' share, which says little of a loosely held atom.", "The carriers' medians are weighted by the heat that each mode carries, and that of the free path needn't be the product of the other two. These medians follow whichever modes still carry the heat, so more scattering can raise them.", "The carriers' speed along a direction is only its part that way, and the figures that name no direction are of the mean.", "Branches are counted from the lowest at each wavevector.", "The phonons' mesh has 3,094 wavevectors, and a listed mode's share of the heat is that of all its equivalent wavevectors together. The modes nearest Γ also stand for the longer waves that the mesh misses, so their shares, and those of the lowest frequencies, depend on the mesh. The four-phonon rates are sampled at random, so the lifetime and share of a mode that is scattered mostly that way can be far off.", "Tunnelling between branches is in the conductivity, and is left out of the shares of the heat and of the medians.", "The grains' walls are taken to scatter every phonon. The values by axis within one grain have the bulk crystal's tunnelling.", "Wavevectors q are in the reciprocal axes of the conventional cell. After ≡ comes the shortest equivalent one.", "The values leave out spin–orbit coupling.", "The remaining notes are on the crystal's structure and ground state.", "The gap in r²SCAN+rVV10 is typically 20 to 30% too narrow, by our tests.", "With spin–orbit coupling a gap in r²SCAN+rVV10 is usually too narrow, so it needn't be nearer the real one than the gap without."], "caution": "Some of these results are doubtful; see the notes after them.", "values": {"conductivity_W_per_m_K": 1.3, "conductivity_by_axis_W_per_m_K": {"a": 1.8, "b": 1.2, "c": 0.76}, "isotopically_pure_conductivity_W_per_m_K": 1.3, "conductivity_in_100_nm_grains_W_per_m_K": 0.99, "conductivity_by_axis_within_one_100_nm_grain_W_per_m_K": {"a": 1.4, "b": 0.97, "c": 0.59}, "frequency_below_which_heat_is_carried_in_100_nm_grains_cm-1": {"50%": 34, "90%": 65}, "percent_of_heat_by_the_lowest_three_branches_in_100_nm_grains": 80, "lattice_thermal_diffusivity_mm2_per_s": 1.0, "isochoric_heat_capacity_MJ_per_m3_K": 1.25, "heat_carriers": {"median_free_path_nm": 15, "median_speed_km_per_s": 1.5, "median_lifetime_ps": 8.8, "percent_of_heat_capacity_that_carries_half_the_heat": 1.8}, "heat_carriers_along_the_best_direction": {"median_speed_km_per_s": 1.3, "median_lifetime_ps": 8.3, "percent_of_heat_capacity_that_carries_half_the_heat": 1.2}, "heat_carriers_along_the_worst_direction": {"median_speed_km_per_s": 0.99, "median_lifetime_ps": 11, "percent_of_heat_capacity_that_carries_half_the_heat": 0.65}, "frequency_below_which_heat_is_carried_cm-1": {"50%": 30, "90%": 59}, "percent_of_heat_by_frequency_cm-1": {"0 to 10": 10, "10 to 20": 20, "20 to 30": 21, "30 to 40": 20, "40 to 50": 13, "50 to 60": 6, "60 to 70": 3, "70 to 80": 1, "80 to 90": 1, "over 90": 5}, "percent_of_heat_by_branch": {"1": 27, "2": 32, "3": 25, "4": 5, "5": 4, "6": 1, "7 to 15": 6}, "modes_that_carry_the_most_heat": [{"branch": 3, "at": "q = (1/17, 0, 0)", "equivalent_wavevectors": 2, "frequency_cm-1": 15, "speed_km_per_s": 3.1, "lifetime_ps": 90, "percent_of_heat": 2.6}, {"branch": 3, "at": "q = (1/17, 1/7, 1/13)", "equivalent_wavevectors": 8, "frequency_cm-1": 20, "speed_km_per_s": 2.7, "lifetime_ps": 23, "percent_of_heat": 1.4}, {"branch": 3, "at": "q = (0, 0, 1/13)", "equivalent_wavevectors": 2, "frequency_cm-1": 9, "speed_km_per_s": 2.1, "lifetime_ps": 110, "percent_of_heat": 1.4}, {"branch": 3, "at": "q = (0, 1/7, 1/13)", "equivalent_wavevectors": 4, "frequency_cm-1": 18, "speed_km_per_s": 3.4, "lifetime_ps": 24, "percent_of_heat": 1.2}, {"branch": 3, "at": "q = (1/17, 1/7, 0)", "equivalent_wavevectors": 4, "frequency_cm-1": 16, "speed_km_per_s": 2.7, "lifetime_ps": 36, "percent_of_heat": 1.2}, {"branch": 1, "at": "q = (1/17, 1/7, 1/13)", "equivalent_wavevectors": 8, "frequency_cm-1": 9, "speed_km_per_s": 1.3, "lifetime_ps": 72, "percent_of_heat": 1.1}, {"branch": 3, "at": "q = (1/17, 0, 1/13)", "equivalent_wavevectors": 4, "frequency_cm-1": 19, "speed_km_per_s": 3.1, "lifetime_ps": 23, "percent_of_heat": 1.0}, {"branch": 2, "at": "q = (1/17, 1/7, 1/13)", "equivalent_wavevectors": 8, "frequency_cm-1": 16, "speed_km_per_s": 2.5, "lifetime_ps": 21, "percent_of_heat": 1.0}], "heat_capacity_weighted_anharmonic_linewidth_percent_of_frequency": 6.5, "that_linewidth_without_four_phonon_scattering_percent": 1.5, "cubic_forces_at_classical_thermal_displacements_percent_of_harmonic": 28, "four_phonon_percent_of_heat_carrying_phonons_scattering": 32, "tunnelling_percent_of_conductivity": 6}, "structure": {"cell": {"a": 4.362, "b": 12.73, "c": 5.889}, "sites": [["In", "4d", 0, 0.1507, 0], ["Te", "4d", 0, 0.3532, 0.1906], ["S", "2a", 0, 0, 0.2505]], "relaxed_in": "r²SCAN+rVV10", "starting_structure": "a calculated one, made by putting other elements into a structure from the Materials Project or the Crystallography Open Database and relaxing it with the learned potential PET-OMat"}, "ground_state": {"method": "r²SCAN+rVV10", "program": "dft", "energy_above_hull_meV_per_atom": 45, "magnetic_order": "none"}, "notes_on_the_results": {"notes": ["The conductivity would be 71% higher without four-phonon scattering, and 3% lower in the relaxation-time approximation. The rise without four-phonon scattering is more than those collisions' share suggests, partly since it rests on modes with little other scattering, which are sampled coarsely.", "Our own correction for the longest sound waves, which phono3py's mesh samples poorly, gives 7% of the conductivity.", "Tunnelling isn't calculated again for the mean values without four-phonon scattering, with one isotope of each element and in grains, but is held at 0.08 W/(m K).", "By the fitted force constants, the lowest optical mode at Γ is 47 cm⁻¹, moving the atoms mostly along a, with 60% of its kinetic energy on In and 40% on Te; and the lowest mode of the waves that double the cell, at the zone-boundary point q = (0, 0, 1) ≡ (0, 1, 0), is 20 cm⁻¹, moving the atoms mostly along a, with 50% of its kinetic energy on Te and 50% on In. Under 40 cm⁻¹ the fit can be off by tens of cm⁻¹, and can hide a weak instability.", "At 600 K its phonons are strongly damped. Heat then also shifts their frequencies, which is left out, and can change the value by a third or more.", "A separate calculation of its harmonic spectrum, by frozen waves, found no imaginary mode at its own wavevectors."]}, "run_times": {"this_property": ["Drawing of randomly displaced supercells: 1 s on 4 vCPUs (AMD EPYC).", "r²SCAN+rVV10 single point, 130 runs: from 6 s (20 atoms, 16 k-points) to 18 s (25 atoms, 12 k-points) on 16 vCPUs, summing to 25 min.", "r²SCAN+rVV10 single point, 92 runs: from 18 s (20 atoms, 9 k-points) to 28 s (20 atoms, 12 k-points) on 4 vCPUs (AMD EPYC), summing to 36 min.", "r²SCAN DFPT permittivity and Born charges with their ground state (5 atoms, 144 k-points, 576-point k-mesh for the density and further k-points of its own for the field's response): 40 s on 16 vCPUs (AMD EPYC).", "phono3py and FourPhonon, phonon Boltzmann transport with three-phonon scattering and randomly sampled four-phonon processes, after a fit of force constants to given forces (5 atoms, 3,094 three-phonon q-points): 8.4 min on 16 vCPUs (AMD EPYC).", "Together these used 11 vCPU-hours."]}}